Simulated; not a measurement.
{"formula": "Zn2VO4", "space_group": "Imma", "property": "magnetic ordering temperature, exchange couplings and magnons", "method": {"name": "r²SCAN+U (U = 1 eV on V) fit to collinear orders' energies, with a classical Monte Carlo", "program": "The DFT code and UppASD 6.0.2", "known_error": "On oxides and fluorides with a U it was mostly too low, and came within a quarter of the measured ordering temperature for 7 of 9 in our first test but only 1 of 11 in a second, where it gave 0.1 to 2 times the measured one, and it was far too high for a ferromagnetic iodide."}, "notes": ["The couplings are from the energies of collinear orders, with the relaxed crystal held. 16 runs were made, in cells of up to 28 atoms. The k-meshes have 32 to 72 points.", "The Curie–Weiss temperature is much rougher than an ordering temperature, and can have the wrong sign where couplings compete.", "A coupling's neighbours are the number of such pairs that an atom of its first site has, on average.", "With the same couplings, quantum spins S would have mean-field and Curie–Weiss temperatures (S + 1)/S times as large as these classical ones.", "With a U the couplings and magnons may still be too strong. Classical spins order too low, which can hide that in the temperature.", "The remaining notes are on the crystal's structure and ground state.", "r²SCAN+U can choose the wrong magnetic order, or give one to a crystal that really has none.", "A U can give moments to a compound with one d electron that really has none, as it does the metal SrVO₃, and VO₂, whose ions really pair."], "caution": "Some of these results are doubtful; see the notes after them.", "structure": {"cell": {"a": 5.928, "b": 5.934, "c": 8.406}, "sites": [["Zn", "4a", 0, 0, 0], ["Zn", "4e", 0, 0.25, 0.6174], ["V", "4c", 0.25, 0.25, 0.25], ["O", "8h", 0, 0.0259, 0.2534], ["O", "8i", 0.2388, 0.25, 0.0271]], "relaxed_in": "r²SCAN+U (U = 1 eV on V)", "starting_structure": "a calculated one from the Materials Project"}, "values": {"neel_temperature_K": null, "mean_field_temperature_K": 42, "curie_weiss_temperature_K": -44, "model_keeps_the_order": true, "magnon_bandwidth_meV": 21, "fastest_magnon_speed_km_per_s": 8.6, "mean_spins_with_what_they_induce_μB": {"V": 1.0}, "chief_couplings": [{"pair": "V–V", "distance_Å": 2.96, "neighbours": 2, "spins": "opposed", "J_meV": -5.35}, {"pair": "V–V", "distance_Å": 5.14, "neighbours": 4, "spins": "half opposed", "J_meV": 0.13}, {"pair": "V–V", "distance_Å": 5.94, "neighbours": 2, "spins": "opposed", "J_meV": -0.44}, {"pair": "V–V", "distance_Å": 5.94, "neighbours": 2, "spins": "parallel", "J_meV": -0.31}, {"pair": "V–V", "distance_Å": 5.94, "neighbours": 8, "spins": "half opposed", "J_meV": 0.04}, {"pair": "V–V", "distance_Å": 6.63, "neighbours": 4, "spins": "parallel", "J_meV": -0.02}]}, "ground_state": {"method": "r²SCAN+U", "program": "dft", "energy_above_hull_meV_per_atom": 20, "magnetic_order": "antiferromagnetic"}, "notes_on_the_results": {"notes": ["They are fitted to E = −Σ J e·e over pairs of unit vectors, so a positive J favours parallel spins. There are 7 couplings, out to 6.6 Å, which take in those of longer bonds. The fit misses the energies by 0.03 meV per spin, where those energies span 12 meV per spin.", "All of one atom's couplings add up to: V +10.9 meV. In such a sum each counts as positive where it favours this order. In the model, parallel spins lie 11 meV per spin above this order, with the structure held.", "This order isn't quite stable in the model, but cooling it in UppASD finds nothing that is lower by a thousandth of its energy.", "In a classical Monte Carlo (UppASD) it orders at 7.4 K, against 42 K in mean field. In two directions or three the order has next to no stiffness against a slow twist, since its couplings are weak there, or cancel. The Monte Carlo's figure then rests on what little holds the order together, and on the shape of the sample that was simulated, so it isn't given as a value. Whether and where the real crystal orders would also depend on quantum fluctuations and on the anisotropy, which is left out.", "The magnons are from linear spin-wave theory without anisotropy. The long waves' speed in the slowest direction couldn't be settled."]}, "run_times": {"this_property": ["r²SCAN+U single point, 11 runs (28 atoms, 32 k-points, spin-polarised): 11 to 30 s each on 16 vCPUs, summing to 3.5 min.", "r²SCAN+U single point, 5 runs (spin-polarised): from 21 s (14 atoms, 72 k-points) to 47 s (28 atoms, 36 k-points) on 4 vCPUs (AMD EPYC), summing to 2.8 min.", "UppASD, classical Heisenberg Monte Carlo temperature scan with the model's ground state and spin waves (4 spins and 44 couplings per cell, supercells of some thousands of spins): 30 s on 16 vCPUs (Intel Xeon).", "Together these used 75 vCPU-minutes."]}}